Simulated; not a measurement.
{"material": "amorphous Hf₄₄La₃₇Al₁₉ oxide", "family": "amorphous high-κ oxides", "design": {"base": "Hf", "second": "Al", "second_percent": 19, "third": "La", "third_percent": 37, "fourth": null, "fourth_percent": 0, "nitrogen": 0}, "nominal_atomic_percent": {"Al": 6.99, "Hf": 16.18, "La": 13.6, "O": 63.24}, "method": "One cell of this glass, which learned potentials quenched from the melt and DFT then relaxed. One cell's values scatter about the glass's. Springs kept the hot anions from pairing. So fast a quench leaves more disorder than a real glass has, and the composition may really crystallise or unmix. VASP then calculated the cells in r²SCAN+rVV10 at one k-point, without spin. A cell counts as relaxed if no force is over 0.15 eV/Å. A learned potential proposes how the ions follow a strain or a field, and directions in which it slides are pinned. That can leave one cell's modulus a fifth too high. The moduli are Voigt's averages, an upper bound. Neighbours are counted within 1.32 times the cation's usual distance to its three nearest anions, and their means are over the cations. The mean bond length averages each kind of bond's median. The formation energy is from the elements' crystals and molecules, whose runs had their own cutoff and k-meshes, with no correction. The electrons' responses are plain r²SCAN's. The spectrum is of independent electrons on a finer mesh, with the empty bands raised by HSE06's shift. Tauc's line is fitted where α is 30,000 to 200,000 per cm, and no gap is given where it ends well below the cells' lowest transitions. The index is at 633 nm, from ε∞ in a finite field, with that spectrum's dispersion.", "check_against_measurements": {"summary": "Against measurements on dense films and bulk glasses of oxides and oxynitrides, this method's mean error, and its root-mean-square error in a change, were: density 1% low and 5% (45 cases); Young's modulus 18% low and 21% (29 cases); index 1% high and 3% (34 cases); dielectric constant κ 3% low and 37% (76 cases); Tauc gap 13% low and 23% (31 cases, and 1 with no value). Over amorphous materials of all sorts, they were 1% high and 2% for 50 bond lengths, and 1% high and 13% for 53 coordination numbers. No formation energy or thermal conductivity was compared.", "properties": {"density": {"bar": "met", "least_change_taken_as_resolved": "12%"}, "Young's modulus": {"bar": "missed, with an error in a change of 21% (23% among films), against a bar of 11% and 64% for predicting no change", "least_change_taken_as_resolved": "26%"}, "refractive index": {"bar": "missed, with an error in a change of 4.1% among films, against a bar of 3.5% and 19% for predicting no change", "least_change_taken_as_resolved": "7%"}, "dielectric constant κ": {"bar": "missed, with an error in a change of 37% (45% among films), against a bar of 15% and 90% for predicting no change", "least_change_taken_as_resolved": "57%"}, "Tauc gap": {"bar": "missed, with an error in a change of 23%, against a bar of 9% and 39% for predicting no change", "least_change_taken_as_resolved": "26%"}, "mean bond length": {"bar": "missed, with an error in a change of 2.7% among films, against a bar of 2% and 22% for predicting no change", "least_change_taken_as_resolved": "4%"}, "mean coordination number": {"bar": "missed, with an error in a change of 13% (15% among films), against a bar of 10% and 69% for predicting no change", "least_change_taken_as_resolved": "17%"}}}, "known_limit": "In the comparison with measurements, five of nine films with much La or Zr had a calculated κ of 1.6 to 1.8 times the measured one, though two of LaLuO₃ had a third too little. So a rise in κ that comes from adding either may not be real.", "atoms_in_the_cell": {"Al": 6, "Hf": 16, "La": 14, "O": 62}, "density_g_per_cm3": 7.401, "youngs_modulus_gpa": 108.27, "mean_coordination": 6.306, "mean_bond_length_angstrom": 2.252, "formation_energy_ev_per_atom": -3.702, "static_dielectric_constant": 19.787, "refractive_index": 2.029, "tauc_gap_ev": 5.602, "bulk_modulus_gpa": 117.428, "shear_modulus_gpa": 40.209, "electronic_dielectric_constant": 4.007, "hse06_gap_between_levels_at_gamma_ev": 5.32, "failures": [], "structure_from_the_learned_potential": {"cubic_cell_side_angstrom": 11.042, "positions_angstrom": {"Al": [[2.67, 10.646, 0.35], [7.377, 6.549, 4.721], [6.528, 7.294, 10.032], [10.33, 10.744, 3.154], [9.266, 0.913, 8.98], [8.595, 1.991, 4.449]], "Hf": [[6.98, 2.449, 10.194], [6.726, 2.046, 6.686], [2.358, 3.325, 6.561], [9.59, 2.727, 1.431], [10.587, 8.2, 5.362], [8.209, 10.337, 0.644], [2.188, 5.701, 4.03], [1.174, 5.013, 0.924], [9.301, 5.092, 10.018], [5.033, 4.15, 4.717], [0.151, 0.814, 5.919], [4.21, 4.122, 9.291], [7.036, 5.008, 7.819], [4.084, 0.373, 6.063], [6.281, 8.216, 2.041], [0.256, 9.049, 11.041]], "La": [[0.985, 2.347, 9.616], [3.344, 7.437, 0.332], [6.416, 4.765, 1.577], [4.636, 7.299, 6.841], [2.049, 2.131, 3.057], [9.01, 8.41, 8.305], [1.32, 6.049, 8.241], [2.656, 9.417, 3.691], [9.867, 6.869, 2.365], [5.484, 1.178, 2.214], [7.434, 10.065, 4.842], [1.983, 9.765, 8.074], [10.181, 4.456, 5.793], [5.63, 10.42, 9.198]], "O": [[2.941, 3.72, 4.532], [4.098, 6.015, 4.821], [1.235, 10.851, 10.312], [6.933, 1.483, 4.42], [7.658, 6.762, 2.029], [5.021, 3.291, 2.91], [4.668, 2.395, 6.022], [0.633, 9.816, 5.99], [5.603, 5.906, 8.961], [9.409, 2.235, 10.22], [0.705, 3.567, 7.658], [6.71, 0.567, 11.023], [2.801, 5.068, 10.407], [0.694, 2.935, 1.061], [9.181, 6.554, 4.643], [6.382, 8.371, 8.58], [6.916, 8.865, 0.081], [8.724, 2.414, 6.154], [1.816, 9.35, 1.288], [0.258, 8.348, 9.227], [0.523, 2.605, 5.117], [3.533, 4.878, 7.422], [9.941, 9.09, 3.567], [7.012, 6.553, 6.497], [3.822, 0.011, 8.069], [3.811, 9.674, 10.503], [9.54, 0.487, 4.554], [9.581, 4.737, 0.977], [6.076, 0.073, 6.568], [9.607, 8.868, 0.943], [4.327, 8.463, 2.276], [9.024, 4.809, 7.994], [7.479, 4.385, 10.159], [0.548, 5.042, 2.92], [5.572, 6.794, 0.442], [10.603, 7.05, 6.995], [2.139, 1.115, 6.354], [10.632, 0.852, 7.882], [6.038, 3.178, 8.38], [3.012, 2.687, 8.631], [6.592, 8.042, 4.141], [9.184, 10.405, 9.829], [6.618, 4.029, 6.111], [0.25, 4.76, 10.012], [1.218, 7.506, 4.248], [0.918, 0.177, 3.573], [5.187, 3.111, 10.852], [8.97, 9.162, 6.214], [1.367, 5.208, 5.86], [3.236, 0.923, 1.304], [3.655, 9.375, 5.896], [9.339, 3.088, 3.355], [7.601, 1.234, 8.484], [3.906, 0.418, 3.994], [2.961, 7.685, 8.394], [7.571, 2.673, 1.208], [6.578, 5.22, 3.875], [9.626, 0.537, 1.735], [8.299, 6.812, 9.881], [7.049, 10.139, 2.385], [2.828, 5.646, 1.994], [0.672, 7.01, 0.6]]}}, "structure_relaxed_by_dft": {"cubic_cell_side_angstrom": 11.014, "positions_angstrom": {"Al": [[2.659, 10.613, 0.346], [7.353, 6.537, 4.711], [6.504, 7.278, 10.004], [10.303, 10.72, 3.135], [9.25, 0.915, 8.957], [8.57, 1.998, 4.435]], "Hf": [[6.959, 2.44, 10.168], [6.72, 2.043, 6.675], [2.358, 3.311, 6.546], [9.575, 2.712, 1.426], [10.544, 8.182, 5.337], [8.185, 10.3, 0.639], [2.18, 5.689, 4.017], [1.165, 4.993, 0.917], [9.287, 5.062, 9.982], [5.019, 4.14, 4.716], [0.134, 0.82, 5.892], [4.209, 4.12, 9.272], [7.026, 5.007, 7.818], [4.075, 0.381, 6.053], [6.252, 8.19, 2.032], [0.248, 9.022, 11.004]], "La": [[0.995, 2.329, 9.59], [3.32, 7.415, 0.333], [6.385, 4.746, 1.574], [4.624, 7.278, 6.825], [2.074, 2.128, 3.041], [8.987, 8.39, 8.274], [1.329, 6.027, 8.226], [2.645, 9.396, 3.691], [9.852, 6.844, 2.363], [5.468, 1.183, 2.179], [7.401, 10.048, 4.814], [1.967, 9.749, 8.035], [10.162, 4.456, 5.778], [5.615, 10.384, 9.168]], "O": [[2.934, 3.718, 4.529], [4.087, 6.013, 4.802], [1.233, 10.823, 10.274], [6.903, 1.502, 4.419], [7.636, 6.739, 2.036], [4.98, 3.279, 2.908], [4.65, 2.397, 6.027], [0.618, 9.792, 5.967], [5.576, 5.888, 8.957], [9.382, 2.241, 10.198], [0.703, 3.555, 7.641], [6.686, 0.562, 11.004], [2.797, 5.059, 10.38], [0.699, 2.911, 1.06], [9.154, 6.542, 4.63], [6.347, 8.344, 8.545], [6.898, 8.831, 0.06], [8.722, 2.385, 6.146], [1.804, 9.328, 1.288], [0.257, 8.313, 9.189], [0.538, 2.611, 5.108], [3.548, 4.872, 7.392], [9.892, 9.071, 3.55], [7.007, 6.542, 6.488], [3.808, 0.038, 8.058], [3.81, 9.636, 10.484], [9.506, 0.492, 4.525], [9.592, 4.726, 0.971], [6.062, 0.066, 6.559], [9.573, 8.827, 0.933], [4.303, 8.446, 2.286], [9.008, 4.755, 7.969], [7.458, 4.375, 10.14], [0.54, 5.027, 2.917], [5.551, 6.775, 0.449], [10.57, 7.026, 6.962], [2.129, 1.104, 6.335], [10.622, 0.836, 7.869], [6.025, 3.173, 8.365], [3.012, 2.687, 8.605], [6.558, 8.024, 4.137], [9.159, 10.381, 9.806], [6.615, 4.027, 6.106], [0.266, 4.735, 9.982], [1.194, 7.486, 4.218], [0.916, 0.184, 3.565], [5.167, 3.101, 10.84], [8.929, 9.151, 6.194], [1.375, 5.206, 5.857], [3.233, 0.925, 1.286], [3.637, 9.349, 5.895], [9.327, 3.087, 3.347], [7.584, 1.23, 8.465], [3.908, 0.416, 3.986], [2.965, 7.676, 8.388], [7.55, 2.668, 1.212], [6.556, 5.202, 3.877], [9.602, 0.532, 1.712], [8.255, 6.77, 9.807], [7.028, 10.107, 2.374], [2.824, 5.617, 1.992], [0.677, 6.99, 0.581]]}}, "run_times": ["melt and quench on the learned potential PET-MAD-S 1.6 (with VASP's single points, to correct its pressure), 6 runs (98 to 103 atoms): 3,950 to 6,711 s each on 4 vCPUs (AMD EPYC, Intel Xeon).", "r²SCAN+rVV10 relaxation in VASP, 6 runs (98 to 103 atoms): 495 to 1,494 s each on 16 vCPUs (AMD EPYC, Intel Xeon).", "r²SCAN response to a field in VASP, 4 runs (98 atoms): 2,102 to 3,294 s each on 16 vCPUs (AMD EPYC).", "r²SCAN+rVV10 force constants in VASP, 4 runs (98 atoms): 948 to 1,535 s each on 16 vCPUs (AMD EPYC, Intel Xeon).", "r²SCAN+rVV10 elastic constants in VASP, 6 runs (98 to 103 atoms): 1,423 to 3,189 s each on 16 vCPUs (AMD EPYC, Intel Xeon).", "HSE06 levels in VASP, 4 runs (98 atoms): 256 to 419 s each on 16 vCPUs (AMD EPYC, Intel Xeon).", "r²SCAN optical spectrum in VASP, 4 runs (98 atoms): 607 to 1,247 s each on 16 vCPUs (AMD EPYC, Intel Xeon)."]}